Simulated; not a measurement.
{"material": "MgB₂ on Ga₂AsP(001)", "family": "metallic compounds on III–V and II–VI semiconductors", "design": {"semiconductor": "Ga2AsP", "face": "(001)", "contact": "MgB2"}, "name": "MgB₂ on Ga₂AsP(001)", "semiconductor": "Ga2AsP", "semiconductor_face": "(001)", "contact": "MgB2", "contact_structure": "relaxed from COD 1000026", "contact_space_group": "P6/mmm", "spin": "none, so any magnetic order is left out", "terminating_element": null, "segregated_element": null, "method": "Periodic cells of alternating semiconductor and contact, each with two interfaces and its own orientation of the contact, which takes the strain. The learned potential PET-MAD chose each cell's endings and arrangement. Our DFT code then relaxed all but the semiconductor's middle in r²SCAN (PAW, 480 eV). A barrier joins r²SCAN's Fermi level to the bulk's HSE06 band edges through the electrostatic potential in that middle, with spin–orbit coupling in the valence edge. It and the interface energy are means of the cell's two interfaces. The interface energy is against the bulk semiconductor and the strained contact, whose strain energy is the learned potential's, at the chemical potentials given, which are in the middle of any range that is left free, and against the pure element for any added atoms. That with no reservoir has each cell at the potentials that favour it least, of those that the two crystals allow with the difference between the two mixed elements held as given. A relaxation has settled once its forces are under 0.12 eV/Å and the next step promises under 0.03 eV, or once they are under 0.35 eV/Å and two steps have gained under 0.03 eV.", "check_against_measurements": {"summary": "This method failed its comparison with measurements on such contacts. Against 47 published barriers of cleanly laid contacts on III–V crystals, nearly all pure metals and two on an antimony-covered face, it was 0.30 eV off (root mean square), and 0.19 eV too low on average. The difference between two contacts on one crystal was 0.22 eV off, which is worse than the 0.17 eV of predicting none, though the difference between two semiconductors under one metal did beat that. These compounds, the ordered alloys and interface energies are unchecked. So these values are this method's, and aren't known to be a real contact's.", "properties": {}}, "notes": ["with one cell, the barrier is that of the arrangement found, and another search could give a different one", "arsenic's chemical potential is against its layers as r²SCAN relaxed them, which lie much further apart than in grey arsenic", "every interface is clean and at 0 K; the search lets the outer 3 to 4 Å of each crystal mix, which for a reactive metal can take up most or all of the contact, as that may be only 11 Å thick", "the search is short and can miss the lowest arrangement, and the barriers have no image lowering or band bending", "the k-mesh is shifted to leave out the zone's centre, so states at a band's very edge aren't sampled; a negative barrier means that the Fermi level lies in the band, and its size is rough", "VASP supplied the band edges' small steps from the k-mesh to the true extrema, and the spin–orbit shift", "the two mixed elements' chemical potentials differ as the energies of formation of GaAs and GaP do, or as nearly as the contact allows", "Ga₂AsP is an ordered crystal, which stands for the alloy with equal parts"], "caution": "Some of these results are doubtful; see the notes after them.", "electron_barrier_eV": 0.82, "hole_barrier_eV": 0.98, "hse06_band_gap_eV": 1.81, "interface_energy_J_per_m2": 0.33, "interface_energy_with_no_reservoir_J_per_m2": 0.85, "values_are": "means over the cells", "cells_without_a_result": 0, "barrier_standard_error_eV": 0.42, "barrier_standard_error_is": "from the difference between a cell's two interfaces", "chemical_potentials_against_the_elements_eV": {"Ga": -0.44, "As": -0.44, "P": -0.59, "Mg": -0.27, "B": -0.14}, "cells": [{"contact_face": "(0001)", "contact_strains_percent": [4.6, 0.6], "area_angstrom2": 77.2, "formula": "As25B72Ga45Mg46P25", "electron_barrier_eV": 0.82, "hole_barrier_eV": 0.98, "interface_energy_J_per_m2": 0.33, "rough_electron_barriers_at_the_semiconductors_upper_and_lower_faces_from_the_field_in_its_middle_eV": [1.24, 0.41], "k_mesh": [6, 2, 1], "largest_force_eV_per_angstrom": 0.067, "relaxation_settled": true, "thickest_mixed_layer_angstrom": 1.1, "contact_atoms": 118, "contact_atoms_over_3.6_angstrom_from_the_semiconductors": 99, "structure_from_the_learned_potential": {"lattice_angstrom": [[3.93, 3.931, 0.0], [-11.791, 7.861, 0.0], [3.828, 0.115, 42.705]], "species": ["B", "B", "B", "B", "B", "B", "B", "B", "B", "B", "B", "B", "B", "B", "B", "B", "B", "B", "Mg", "Mg", "Mg", "Mg", "Mg", "Mg", "Mg", "Mg", "Mg", "P", "P", "P", "P", "P", "Mg", "Ga", "Ga", "Ga", "Ga", "Ga", "As", "As", "As", "As", "As", "Ga", "Ga", "Ga", "Ga", "Ga", "P", "P", "P", "P", "P", "Ga", "Ga", "Ga", "Ga", "Ga", "As", "As", "As", "As", "As", "Ga", "Ga", "Ga", "Ga", "Ga", "P", "P", "P", "P", "P", "Ga", "Ga", "Ga", "Ga", "Ga", "As", "As", "As", "As", "As", "Ga", "Ga", "Ga", "Ga", "Ga", "P", "P", "P", "P", "P", "Ga", "Ga", "Ga", "Ga", "Ga", "As", "As", "As", "As", "As", "Ga", "Ga", "Ga", "Ga", "Ga", "P", "P", "P", "P", "P", "Ga", "Ga", "Ga", "Ga", "Ga", "As", "As", "As", "As", "As", "Mg", "Mg", "Mg", "Mg", "Mg", "Mg", "Mg", "Mg", "Mg", "B", "B", "B", "B", "B", "B", "B", "B", "B", "B", "B", "B", "B", "B", "B", "B", "B", "B", "Mg", "Mg", "Mg", "Mg", "Mg", "Mg", "Mg", "Mg", "Mg", "B", "B", "B", "B", "B", "B", "B", "B", "B", "B", "B", "B", "B", "B", "B", "B", "B", "B", "Mg", "Mg", "Mg", "Mg", "Mg", "Mg", "Mg", "Mg", "Mg", "B", "B", "B", "B", "B", "B", "B", "B", "B", "B", "B", "B", "B", "B", "B", "B", "B", "B", "Mg", "Mg", "Mg", "Mg", "Mg", "Mg", "Mg", "Mg", "Mg"], "cartesian_positions_angstrom": [[-1.867, 7.116, -16.243], [-6.24, 4.895, -16.244], [-5.38, 7.957, -16.229], [2.051, 4.474, -16.21], [-10.163, 7.529, -16.211], [-2.724, 4.056, -16.199], [-4.93, 6.229, -16.206], [2.496, 2.747, -16.192], [1.178, 1.406, -16.182], [-1.016, 3.621, -16.182], [-7.097, 8.392, -16.18], [-3.168, 5.793, -16.179], [-7.991, 5.338, -16.161], [-0.572, 1.862, -16.153], [-8.426, 7.08, -16.156], [-4.054, 2.739, -16.153], [-7.54, 10.149, -16.146], [0.301, 4.927, -16.134], [-8.874, 8.834, -14.658], [0.739, 3.177, -14.632], [-4.462, 4.492, -14.627], [-3.66, 7.544, -14.587], [-0.118, 0.098, -14.57], [-6.62, 6.557, -14.574], [-2.275, 2.256, -14.522], [-5.817, 9.705, -14.502], [-1.494, 5.507, -14.459], [-1.96, 7.779, -12.674], [-5.838, 7.932, -12.65], [-2.007, 3.879, -12.632], [-9.83, 7.671, -12.585], [1.956, 4.155, -12.577], [1.96, 1.978, -11.52], [-3.898, 7.814, -11.279], [-3.955, 3.951, -11.275], [-7.72, 7.711, -11.268], [-0.15, 4.079, -11.238], [-0.004, 0.006, -11.159], [-3.937, 5.886, -9.793], [-7.82, 5.827, -9.771], [-7.85, 9.76, -9.752], [-0.035, 5.959, -9.746], [-0.007, 2.028, -9.738], [-2.002, 5.911, -8.318], [-5.868, 5.879, -8.318], [-5.823, 9.808, -8.304], [-2.034, 1.981, -8.289], [-9.82, 9.823, -8.249], [-9.832, 7.842, -6.969], [-5.898, 3.929, -6.958], [-5.902, 7.848, -6.974], [1.974, 3.94, -6.966], [-1.96, 3.942, -6.97], [-7.861, 7.862, -5.61], [-3.93, 3.931, -5.61], [-3.93, 7.862, -5.61], [0.0, 0.0, -5.61], [0.0, 3.931, -5.61], [-7.861, 9.827, -4.171], [-3.93, 5.896, -4.171], [-7.861, 5.896, -4.171], [0.0, 1.965, -4.171], [0.0, 5.896, -4.171], [-9.826, 9.827, -2.731], [-5.896, 5.896, -2.731], [-5.896, 9.827, -2.731], [-1.965, 1.965, -2.731], [-1.965, 5.896, -2.731], [-9.826, 7.862, -1.39], [-5.896, 3.931, -1.39], [-5.896, 7.862, -1.39], [1.965, 3.931, -1.39], [-1.965, 3.931, -1.39], [-7.861, 7.862, -0.048], [-3.93, 3.931, -0.048], [-3.93, 7.862, -0.048], [0.0, 0.0, -0.048], [0.0, 3.931, -0.048], [-7.861, 9.827, 1.39], [-3.93, 5.896, 1.39], [-7.861, 5.896, 1.39], [0.0, 1.965, 1.39], [0.0, 5.896, 1.39], [-9.826, 9.827, 2.83], [-5.896, 5.896, 2.83], [-5.896, 9.827, 2.83], [-1.965, 1.965, 2.83], [-1.965, 5.896, 2.83], [-9.826, 7.862, 4.172], [-5.896, 3.931, 4.172], [-5.896, 7.862, 4.172], [1.965, 3.931, 4.172], [-1.965, 3.931, 4.172], [-7.861, 7.862, 5.513], [-3.93, 3.931, 5.513], [-3.93, 7.862, 5.513], [0.0, 0.0, 5.513], [0.0, 3.931, 5.513], [-7.862, 9.822, 6.946], [-3.94, 5.896, 6.953], [-7.854, 5.895, 6.952], [-0.002, 1.965, 6.941], [-0.002, 5.9, 6.946], [-1.964, 1.976, 8.38], [-9.83, 9.819, 8.379], [-1.97, 5.906, 8.38], [-5.893, 9.821, 8.381], [-5.897, 5.899, 8.411], [1.963, 3.931, 9.695], [-1.956, 3.947, 9.719], [-9.838, 7.848, 9.721], [-1.969, 7.851, 9.744], [-5.896, 7.876, 9.745], [3.912, 3.941, 11.072], [-3.917, 3.923, 11.078], [-7.877, 7.878, 11.082], [0.015, 3.93, 11.074], [-3.932, 7.866, 11.125], [-0.002, 1.969, 12.511], [-7.803, 5.938, 12.553], [-3.996, 5.862, 12.554], [0.182, 5.893, 12.553], [-8.042, 9.842, 12.556], [-5.905, 5.914, 14.422], [-1.642, 1.579, 14.445], [1.624, 2.386, 14.448], [-3.735, 3.777, 14.513], [-8.078, 8.052, 14.521], [-7.186, 11.179, 14.57], [-5.108, 8.988, 14.576], [-0.698, 4.584, 14.569], [-2.779, 6.776, 14.576], [1.08, 4.165, 16.111], [2.832, 3.736, 16.113], [-5.463, 4.181, 16.131], [-6.349, 7.65, 16.134], [-1.981, 3.286, 16.131], [-9.832, 8.545, 16.136], [-4.596, 7.215, 16.142], [-3.285, 8.548, 16.142], [-0.23, 2.841, 16.144], [0.21, 1.129, 16.148], [-9.39, 6.79, 16.174], [-2.424, 5.042, 16.173], [-1.084, 6.357, 16.187], [-7.658, 6.339, 16.193], [-6.799, 9.406, 16.194], [-4.154, 5.492, 16.193], [0.632, 5.911, 16.189], [-8.513, 9.851, 16.193], [-5.908, 5.917, 17.907], [-2.849, 6.797, 17.903], [-8.094, 8.099, 17.91], [-5.036, 8.968, 17.905], [1.517, 2.427, 17.894], [-7.217, 11.165, 17.901], [-0.667, 4.598, 17.896], [-1.54, 1.545, 17.892], [-3.723, 3.733, 17.906], [-5.475, 4.161, 19.608], [-2.416, 5.034, 19.606], [-7.658, 6.346, 19.612], [-4.602, 7.219, 19.61], [-9.842, 8.529, 19.61], [-6.784, 9.403, 19.612], [-0.234, 2.851, 19.603], [2.822, 3.724, 19.605], [0.641, 5.908, 19.604], [-4.155, 5.482, 19.608], [-1.099, 6.355, 19.606], [-6.339, 7.667, 19.612], [-3.281, 8.54, 19.61], [-8.523, 9.85, 19.611], [-9.397, 6.793, 19.613], [1.087, 4.172, 19.603], [0.212, 1.114, 19.605], [-1.971, 3.298, 19.604], [-5.908, 5.914, 21.344], [-2.851, 6.787, 21.34], [-8.092, 8.097, 21.348], [-5.035, 8.97, 21.347], [1.517, 2.419, 21.342], [-7.218, 11.155, 21.346], [-0.665, 4.601, 21.337], [-1.538, 1.545, 21.339], [-3.724, 3.729, 21.338], [-5.473, 4.156, 23.065], [-2.416, 5.031, 23.061], [-7.659, 6.34, 23.076], [-4.601, 7.213, 23.072], [-9.841, 8.526, 23.076], [-6.784, 9.399, 23.078], [-0.233, 2.846, 23.067], [2.825, 3.72, 23.072], [0.641, 5.904, 23.062], [-4.154, 5.477, 23.066], [-1.096, 6.35, 23.062], [-6.339, 7.661, 23.076], [-3.282, 8.535, 23.071], [-8.521, 9.846, 23.077], [-9.396, 6.787, 23.078], [1.087, 4.168, 23.067], [0.214, 1.112, 23.074], [-1.97, 3.293, 23.062], [-5.907, 5.904, 24.775], [-2.854, 6.778, 24.77], [-8.092, 8.092, 24.779], [-5.031, 8.962, 24.784], [1.515, 2.418, 24.784], [-7.222, 11.153, 24.787], [-0.657, 4.6, 24.771], [-1.535, 1.544, 24.778], [-3.725, 3.721, 24.765]]}, "structure_relaxed_in_r2scan": {"lattice_angstrom": [[3.93, 3.931, 0.0], [-11.791, 7.861, 0.0], [3.832, 0.123, 42.794]], "species": ["B", "B", "B", "B", "B", "B", "B", "B", "B", "B", "B", "B", "B", "B", "B", "B", "B", "B", "Mg", "Mg", "Mg", "Mg", "Mg", "Mg", "Mg", "Mg", "Mg", "P", "P", "P", "P", "P", "Mg", "Ga", "Ga", "Ga", "Ga", "Ga", "As", "As", "As", "As", "As", "Ga", "Ga", "Ga", "Ga", "Ga", "P", "P", "P", "P", "P", "Ga", "Ga", "Ga", "Ga", "Ga", "As", "As", "As", "As", "As", "Ga", "Ga", "Ga", "Ga", "Ga", "P", "P", "P", "P", "P", "Ga", "Ga", "Ga", "Ga", "Ga", "As", "As", "As", "As", "As", "Ga", "Ga", "Ga", "Ga", "Ga", "P", "P", "P", "P", "P", "Ga", "Ga", "Ga", "Ga", "Ga", "As", "As", "As", "As", "As", "Ga", "Ga", "Ga", "Ga", "Ga", "P", "P", "P", "P", "P", "Ga", "Ga", "Ga", "Ga", "Ga", "As", "As", "As", "As", "As", "Mg", "Mg", "Mg", "Mg", "Mg", "Mg", "Mg", "Mg", "Mg", "B", "B", "B", "B", "B", "B", "B", "B", "B", "B", "B", "B", "B", "B", "B", "B", "B", "B", "Mg", "Mg", "Mg", "Mg", "Mg", "Mg", "Mg", "Mg", "Mg", "B", "B", "B", "B", "B", "B", "B", "B", "B", "B", "B", "B", "B", "B", "B", "B", "B", "B", "Mg", "Mg", "Mg", "Mg", "Mg", "Mg", "Mg", "Mg", "Mg", "B", "B", "B", "B", "B", "B", "B", "B", "B", "B", "B", "B", "B", "B", "B", "B", "B", "B", "Mg", "Mg", "Mg", "Mg", "Mg", "Mg", "Mg", "Mg", "Mg"], "cartesian_positions_angstrom": [[-1.876, 7.102, -16.223], [-6.245, 4.909, -16.225], [-5.377, 7.973, -16.215], [2.052, 4.489, -16.199], [-10.175, 7.516, -16.202], [-2.739, 4.042, -16.183], [-4.934, 6.223, -16.202], [2.487, 2.731, -16.189], [1.178, 1.422, -16.182], [-1.014, 3.631, -16.17], [-7.109, 8.387, -16.176], [-3.178, 5.8, -16.179], [-7.999, 5.335, -16.166], [-0.577, 1.854, -16.155], [-8.43, 7.092, -16.162], [-4.056, 2.748, -16.153], [-7.545, 10.159, -16.152], [0.297, 4.918, -16.139], [-8.892, 8.826, -14.666], [0.755, 3.186, -14.644], [-4.499, 4.486, -14.637], [-3.636, 7.55, -14.606], [-0.129, 0.099, -14.605], [-6.631, 6.604, -14.606], [-2.277, 2.277, -14.546], [-5.824, 9.702, -14.53], [-1.494, 5.458, -14.502], [-1.958, 7.752, -12.642], [-5.839, 7.928, -12.635], [-1.997, 3.879, -12.608], [-9.83, 7.651, -12.575], [1.963, 4.175, -12.568], [1.961, 1.978, -11.552], [-3.897, 7.818, -11.273], [-3.948, 3.947, -11.272], [-7.721, 7.718, -11.258], [-0.137, 4.078, -11.229], [0.001, 0.005, -11.144], [-3.937, 5.886, -9.781], [-7.821, 5.829, -9.76], [-7.845, 9.76, -9.738], [-0.031, 5.96, -9.733], [-0.008, 2.028, -9.725], [-1.999, 5.907, -8.312], [-5.869, 5.88, -8.312], [-5.82, 9.812, -8.295], [-2.032, 1.975, -8.28], [-9.819, 9.823, -8.258], [-9.829, 7.846, -6.959], [-5.898, 3.929, -6.951], [-5.898, 7.85, -6.963], [1.972, 3.938, -6.956], [-1.962, 3.941, -6.958], [-7.861, 7.862, -5.61], [-3.93, 3.931, -5.61], [-3.93, 7.862, -5.61], [0.0, 0.0, -5.61], [0.0, 3.931, -5.61], [-7.861, 9.827, -4.171], [-3.93, 5.896, -4.171], [-7.861, 5.896, -4.171], [0.0, 1.965, -4.171], [0.0, 5.896, -4.171], [-9.826, 9.827, -2.731], [-5.896, 5.896, -2.731], [-5.896, 9.827, -2.731], [-1.965, 1.965, -2.731], [-1.965, 5.896, -2.731], [-9.826, 7.862, -1.39], [-5.896, 3.931, -1.39], [-5.896, 7.862, -1.39], [1.965, 3.931, -1.39], [-1.965, 3.931, -1.39], [-7.861, 7.862, -0.048], [-3.93, 3.931, -0.048], [-3.93, 7.862, -0.048], [0.0, 0.0, -0.048], [0.0, 3.931, -0.048], [-7.861, 9.827, 1.39], [-3.93, 5.896, 1.39], [-7.861, 5.896, 1.39], [0.0, 1.965, 1.39], [0.0, 5.896, 1.39], [-9.826, 9.827, 2.83], [-5.896, 5.896, 2.83], [-5.896, 9.827, 2.83], [-1.965, 1.965, 2.83], [-1.965, 5.896, 2.83], [-9.826, 7.862, 4.172], [-5.896, 3.931, 4.172], [-5.896, 7.862, 4.172], [1.965, 3.931, 4.172], [-1.965, 3.931, 4.172], [-7.861, 7.862, 5.513], [-3.93, 3.931, 5.513], [-3.93, 7.862, 5.513], [0.0, 0.0, 5.513], [0.0, 3.931, 5.513], [-7.86, 9.824, 6.938], [-3.939, 5.897, 6.944], [-7.853, 5.896, 6.944], [-0.0, 1.966, 6.933], [-0.001, 5.9, 6.938], [-1.962, 1.975, 8.372], [-9.83, 9.82, 8.372], [-1.97, 5.906, 8.373], [-5.892, 9.82, 8.373], [-5.896, 5.897, 8.404], [1.965, 3.932, 9.682], [-1.953, 3.946, 9.701], [-9.838, 7.85, 9.7], [-1.971, 7.851, 9.729], [-5.893, 7.875, 9.729], [3.915, 3.933, 11.039], [-3.914, 3.921, 11.041], [-7.878, 7.876, 11.043], [0.017, 3.932, 11.041], [-3.932, 7.864, 11.1], [-0.0, 1.966, 12.465], [-7.803, 5.945, 12.516], [-3.996, 5.851, 12.517], [0.166, 5.898, 12.516], [-8.022, 9.832, 12.518], [-5.906, 5.911, 14.425], [-1.619, 1.578, 14.447], [1.604, 2.38, 14.45], [-3.736, 3.762, 14.501], [-8.078, 8.059, 14.51], [-7.198, 11.159, 14.558], [-5.087, 8.99, 14.563], [-0.684, 4.596, 14.555], [-2.802, 6.767, 14.563], [1.072, 4.147, 16.088], [2.837, 3.745, 16.09], [-5.458, 4.188, 16.107], [-6.356, 7.634, 16.109], [-1.986, 3.274, 16.11], [-9.826, 8.551, 16.115], [-4.588, 7.226, 16.115], [-3.295, 8.528, 16.116], [-0.219, 2.854, 16.112], [0.198, 1.107, 16.115], [-9.401, 6.772, 16.148], [-2.416, 5.047, 16.143], [-1.094, 6.341, 16.153], [-7.646, 6.352, 16.157], [-6.786, 9.416, 16.159], [-4.166, 5.471, 16.155], [0.643, 5.922, 16.152], [-8.527, 9.83, 16.156], [-5.908, 5.913, 17.894], [-2.851, 6.789, 17.897], [-8.091, 8.095, 17.902], [-5.034, 8.968, 17.9], [1.519, 2.419, 17.884], [-7.218, 11.155, 17.896], [-0.662, 4.597, 17.893], [-1.537, 1.54, 17.882], [-3.723, 3.729, 17.899], [-5.449, 4.166, 19.617], [-2.389, 5.04, 19.615], [-7.631, 6.352, 19.621], [-4.575, 7.224, 19.618], [-9.814, 8.536, 19.62], [-6.757, 9.41, 19.622], [-0.207, 2.856, 19.611], [2.849, 3.73, 19.614], [0.669, 5.913, 19.614], [-4.181, 5.474, 19.617], [-1.125, 6.346, 19.616], [-6.365, 7.657, 19.621], [-3.308, 8.531, 19.618], [-8.55, 9.839, 19.62], [-9.424, 6.782, 19.623], [1.062, 4.163, 19.611], [0.186, 1.105, 19.613], [-1.997, 3.289, 19.613], [-5.907, 5.913, 21.37], [-2.849, 6.785, 21.367], [-8.091, 8.096, 21.373], [-5.035, 8.971, 21.372], [1.519, 2.417, 21.369], [-7.216, 11.152, 21.372], [-0.665, 4.601, 21.364], [-1.538, 1.543, 21.366], [-3.722, 3.727, 21.365], [-5.448, 4.169, 23.119], [-2.389, 5.044, 23.117], [-7.633, 6.353, 23.132], [-4.575, 7.226, 23.127], [-9.815, 8.539, 23.131], [-6.759, 9.412, 23.133], [-0.206, 2.86, 23.124], [2.851, 3.734, 23.129], [0.669, 5.916, 23.118], [-4.181, 5.47, 23.122], [-1.125, 6.342, 23.117], [-6.365, 7.653, 23.13], [-3.308, 8.527, 23.127], [-8.548, 9.838, 23.133], [-9.422, 6.78, 23.132], [1.06, 4.159, 23.123], [0.186, 1.102, 23.13], [-1.997, 3.284, 23.117], [-5.907, 5.908, 24.846], [-2.85, 6.785, 24.839], [-8.091, 8.095, 24.847], [-5.034, 8.962, 24.848], [1.517, 2.422, 24.855], [-7.218, 11.16, 24.852], [-0.661, 4.599, 24.837], [-1.537, 1.544, 24.851], [-3.723, 3.727, 24.833]]}}], "notes_on_the_results": {"notes": ["in cell 1 the two interfaces together are rich in the semiconductor's anions, as the search could choose among a face's endings and add atoms; a real contact with fewer to draw on could have another barrier", "the search could add or remove atoms at the chemical potentials given, as if from a reservoir, and the interface energy includes what that gained; had the two crystals been their only source, with pure elements left over or the alloy's proportions shifted, the same cells would give 0.85 J/m², or less if those elements reacted in turn", "along (001) this ordered alloy is a stack of pure planes, and the search tried only three of each face's four endings, so which parent compound's layer meets the contact, and a surplus of up to a plane, may come from that limit or from only a slight preference"]}, "run_times": ["structure search with the learned potential PET-MAD, 8 runs (157 to 270 atoms): 683 to 1,252 s each on 16 vCPUs (AMD EPYC).", "r²SCAN relaxation in our DFT code (213 atoms): 691 s on 16 vCPUs (AMD EPYC).", "r²SCAN single point in our DFT code (213 atoms): 1,510 s on 16 vCPUs (AMD EPYC)."]}